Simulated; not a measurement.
{"title": "HF splitting its H–F bond, from starts over YF₃ and O, on fluorinated bixbyite Y₂O₃(111), with 9.3 F per nm²", "sort": "a cation's further halogenation", "process": "chemical etching, by neutral molecules or atoms in a vacuum, with no ions, light or solvent", "equation": "*YF₃ + HF(g) → *YF₃–F + H (on 1 O), where F130 is shared with Y99", "notation": "A star marks an atom that is bound to the rest of the solid, a dot a dangling bond, and (g) one molecule or atom in the gas. A cation is written with every halogen that touches it, shared ones included, and without its other anions, so that isn't its valence.", "surface": "fluorinated bixbyite Y₂O₃(111), with 9.3 F per nm².", "molecules": ["HF, hydrogen fluoride"], "series": [{"series": "A molecule parts over two of the surface's atoms (the proton's relay: none; the surface: fluorinated bixbyite Y₂O₃(111), with 9.3 F per nm²; the site: 1; the cation's halogens: F₃; the atoms to which its halves are drawn: Y and O)", "what_changes": "the etchant", "here": "HF"}, {"series": "A molecule parts over two of the surface's atoms (the etchant: HF; the surface: fluorinated bixbyite Y₂O₃(111), with 9.3 F per nm²; the site: 1; the cation's halogens: F₃; the atoms to which its halves are drawn: Y and O)", "what_changes": "the proton's relay", "here": "none"}, {"series": "A molecule parts over two of the surface's atoms (the etchant: HF; the proton's relay: none; the cation's halogens: F₃; the atoms to which its halves are drawn: a cation and O)", "what_changes": "the surface and its site", "here": "fluorinated bixbyite Y₂O₃(111), with 9.3 F per nm²; site 1, Y and O"}], "method": {"slab": "The slab was cut from the bulk crystal, with 3 trilayers, of which the lowest is held. Some of the top layer's O were each exchanged for two F, at places that were sought with the learned potential PET-MAD and ranked in r²SCAN+rVV10. That layer is a disordered oxyfluoride, with one F in six below the plane of its Y, and one in the next trilayer. Its back is bare and relaxed. For this record DFT relaxed all but the 40 held atoms of the slab's 129 (Y₄₈O₆₃F₁₈), in a periodic cell of 14.97 by 14.97 Å at 120° (1.94 nm²) that is 25 Å high. The cell's sides and the held atoms' places were set beforehand, with our DFT code, another plane-wave PAW code.", "dft": "Plane-wave PAW DFT in VASP 6.6.1, with a cutoff of 500 eV, the Γ point alone, Gaussian smearing of 0.01 eV and a dipole correction. Each gas is one molecule in a box, at the same cutoff. The PAW datasets are VASP's F_GW_new, H_GW, O_GW_new and Y_sv, whose projectors are applied in real space on slabs. Structures were converged on r²SCAN+rVV10's own forces, to 0.03 eV/Å unless a doubt says otherwise, by our optimiser, in which a learned potential only chooses the next point. A few later relaxations took BFGS steps instead. Each energy is then a single point from a fresh start, with its total moment held at a whole number. Where a closed shell on a slab had orbitals that polarise easily, or a narrow gap, a start with opposed moments was tried too, and a triplet if that won, if the gap was narrow or, in r²SCAN+rVV10, if one atom had filled and empty levels close together. A molecule with a small gap was tried at other total moments. Other methods began from r²SCAN+rVV10's moments, and on a slab kept an open shell's total. The lowest state is given, and that search can miss a lower one. The values in HSE06-D3(BJ), rev-vdW-DF2 and RPBE are such single points on r²SCAN+rVV10's structures, and not those methods' own minima or saddles. RPBE has no dispersion term, so can put a state that dispersion binds, as it does a large adsorbed molecule, far too high. Short launches in RPBE start each run, seed its spins, and print the charges of r²SCAN+rVV10's orbitals, which they then hold still. Their energies and forces, of which VASP can warn, aren't used. HSE06's exact exchange is on VASP's coarser grid (PRECFOCK = Fast), which by an estimate puts about 1% of such cases off by 0.02 to 0.05 eV, or over 10% of a small value.", "search": "Paths were searched with the potential PET-MAD (PET-MAD-S 1.6, learned from r²SCAN without spin), with D3(BJ) added. From 3 choices of reacting atoms it relaxed 98 poses with the bonds half made, tried to climb from 4 of them to saddles, and drove the bonds from 26 other starts, and found 1 path. One of the lowest paths was then tried in DFT. Each saddle has a negative curvature in DFT, and was followed down on both sides. A lower path, or another reaction altogether, may exist. Any barrier between the gas and the path's start wasn't searched for in DFT. Beside those counts, a second search from 23 new starts, with another learned potential, offered DFT no further path.", "zero_point_terms": "They are harmonic, from the vibrations of 12 atoms at and around the reacting bonds, with all the others held. DFT's are from central differences of 0.03 Å, which soften the turning of an X–H, so that a free H₂'s or HF's reads up to about 200i cm⁻¹. "}, "known_errors": ["This sort of step hasn't been checked against measurements. Where 17 saddles from the same search were set against experiments, mostly for small molecules on silicon and metals, r²SCAN+rVV10's energy from the gas was off by 0.38 eV on average (70% of their mean size), and too low in 16. These checks, and any counts of repeated searches, are from calculations in our DFT code, another code. The quickest 26 of 28 steps that were searched afresh in both codes had the same sort of outcome, though in one a search found only a part of the path. Their r²SCAN+rVV10 barriers and other energies differed by a mean 0.018 eV (under 2%), and by at most 0.05 eV but for two reaction energies (0.13 and 0.28 eV), whose searches probably found different products. The other 2 weren't compared.", "In a random 44 steps with a whole barrier, a harder search from another seed moved that by a mean 0.04 eV (3%), and lowered no highest saddle by over 0.05 eV, but in two it found only a barrier 0.3 or 0.5 eV (5 or 48%) higher. Of eight with a partial or stray path, it lowered one by 1.05 eV (75% of those barriers' mean). Of 11 with no barrier, it gave a saddle in one. ", "Energies are electronic ones, extrapolated to no smearing, with no zero-point, thermal or entropy terms and no spin–orbit coupling. They hold for this slab and coverage, and the slab's size wasn't varied for this case."], "doubts": ["Some of these results are doubtful; see the notes after them."], "reacting_bonds": {"mechanism_searched": "The molecule's F goes to Y. Its H is drawn towards O, but may end elsewhere.", "site_and_mechanism": "over two bonded atoms", "bonds_to_form": ["Y103–F130"], "bonds_to_break": ["F130–H131"], "pairs_that_the_search_drew_together": ["O88–H131"], "bonds_free_to_break_or_stay": ["Y103–O88"]}, "outcome": "One saddle was found on the path.", "values": [{"quantity": "barrier", "definition": "The energy of the saddle less that of the adsorbed complex. The path itself starts 0.30 eV above the latter, and no barrier between those two was calculated.", "eV": {"r²SCAN+rVV10": 0.95, "HSE06-D3(BJ)": 1.02, "rev-vdW-DF2": 1.0, "RPBE": 1.07}, "agreement": "The slab's 3 methods with dispersion span 0.07 eV, or 7% of r²SCAN+rVV10's value.", "zero_point_term_to_add_eV": {"r²SCAN+rVV10": 0.01}}, {"quantity": "saddle's energy from the gas", "definition": "The energy of the saddle less that of the reactants apart. It's negative where the saddle lies below the gas's level.", "eV": {"r²SCAN+rVV10": 0.07, "HSE06-D3(BJ)": 0.22, "rev-vdW-DF2": 0.23, "RPBE": 0.68}, "agreement": "The slab's 3 methods with dispersion agree on the sign, and span 0.16 eV. RPBE, without dispersion, has the same sign as r²SCAN+rVV10.", "zero_point_term_to_add_eV": {"r²SCAN+rVV10": 0.07}}, {"quantity": "reverse barrier", "definition": "The energy of the saddle less that of the path's end.", "eV": {"r²SCAN+rVV10": 0.17, "HSE06-D3(BJ)": 0.14, "rev-vdW-DF2": 0.11, "RPBE": 0.0}, "agreement": "The slab's 3 methods with dispersion span 0.06 eV, or 35% of r²SCAN+rVV10's value.", "zero_point_term_to_add_eV": {"r²SCAN+rVV10": -0.04}}, {"quantity": "adsorption energy", "definition": "The energy of the adsorbed complex less that of the reactants apart. It's negative where the gas binds, before it reacts. Only places near the reacting sites were searched.", "eV": {"r²SCAN+rVV10": -0.88, "HSE06-D3(BJ)": -0.79, "rev-vdW-DF2": -0.77, "RPBE": -0.39}, "agreement": "The slab's 3 methods with dispersion agree on the sign, and span 0.11 eV, or 12% of r²SCAN+rVV10's value. RPBE, without dispersion, has the same sign as r²SCAN+rVV10.", "zero_point_term_to_add_eV": {"r²SCAN+rVV10": 0.06}}, {"quantity": "reaction energy", "definition": "The energy of the path's end less that of the reactants apart. It's negative where the step releases energy. The product is the minimum in which this path ends, and may not be the lowest.", "eV": {"r²SCAN+rVV10": -0.1, "HSE06-D3(BJ)": 0.08, "rev-vdW-DF2": 0.13, "RPBE": 0.68}, "agreement": "The slab's 3 methods with dispersion disagree on the sign, and span 0.23 eV. RPBE, without dispersion, has the opposite sign to r²SCAN+rVV10.", "zero_point_term_to_add_eV": {"r²SCAN+rVV10": 0.11}}, {"quantity": "reaction energy to the lowest product found", "definition": "The energy of the same bond's splitting, to the lowest product found, which was built from another halogen's product of this step, and relaxed by DFT. No path to that product was calculated. This case's series take this value.", "eV": {"r²SCAN+rVV10": -1.49, "HSE06-D3(BJ)": -1.38, "rev-vdW-DF2": -1.29, "RPBE": -0.91}, "agreement": "The slab's 3 methods with dispersion agree on the sign, and span 0.20 eV, or 13% of r²SCAN+rVV10's value. RPBE, without dispersion, has the same sign as r²SCAN+rVV10."}], "rate_constants": {"about": "log₁₀ of rates in s⁻¹ over one saddle at one site, by harmonic transition-state theory. Each takes its method's energies, and r²SCAN+rVV10's quantum vibrations of the atoms that the zero-point terms cover, with those under 50 cm⁻¹ raised to that. The spread is that of the methods with dispersion. It isn't the whole error, since tunnelling, other paths, anharmonic motion and the other atoms' entropy are left out. None is given where a barrier is too low for the theory, or from a molecule that the method binds by under 3kT. They haven't been checked against measurements, and aren't rates of growth or etching.", "tables": [{"of": "From the gas over the saddle. It's for a free site and an ideal gas at 1 Torr, and holds while adsorbed molecules mostly desorb again. None is given where they would mostly fill the site.", "rates": [{"celsius": 250, "log10_per_second": {"r²SCAN+rVV10": 1.5, "HSE06-D3(BJ)": 0.1, "rev-vdW-DF2": 0.0, "RPBE": -4.3}, "spread_in_decades": 1.5}, {"celsius": 600, "log10_per_second": {"r²SCAN+rVV10": 2.1, "HSE06-D3(BJ)": 1.2, "rev-vdW-DF2": 1.1, "RPBE": -1.4}, "spread_in_decades": 1.0}]}, {"of": "From the adsorbed complex over the saddle. The molecule can desorb instead, so this doesn't rank gases by how readily they react.", "rates": [{"celsius": 25, "log10_per_second": {"r²SCAN+rVV10": -3.8, "HSE06-D3(BJ)": -5.0, "rev-vdW-DF2": -4.8, "RPBE": -5.9}, "spread_in_decades": 1.2}, {"celsius": 250, "log10_per_second": {"r²SCAN+rVV10": 3.3, "HSE06-D3(BJ)": 2.7, "rev-vdW-DF2": 2.8, "RPBE": 2.2}, "spread_in_decades": 0.6}, {"celsius": 600, "log10_per_second": {"r²SCAN+rVV10": 7.2, "HSE06-D3(BJ)": 6.8, "rev-vdW-DF2": 6.9, "RPBE": 6.5}, "spread_in_decades": 0.4}]}, {"of": "Backwards from the path's end over the saddle.", "rates": [{"celsius": 25, "log10_per_second": {"r²SCAN+rVV10": 10.5, "HSE06-D3(BJ)": 11.1, "rev-vdW-DF2": 11.6, "RPBE": null}, "spread_in_decades": 1.1}, {"celsius": 250, "log10_per_second": {"r²SCAN+rVV10": 11.6, "HSE06-D3(BJ)": 11.9, "rev-vdW-DF2": null, "RPBE": null}}, {"celsius": 600, "log10_per_second": {"r²SCAN+rVV10": 12.3, "HSE06-D3(BJ)": null, "rev-vdW-DF2": null, "RPBE": null}}]}]}, "states": {"about": "All of these are r²SCAN+rVV10's, unless a key names another method. An atom's number is its place in the cell, and a bonded neighbour is any atom within about 1.3 times the sum of the covalent radii, which at a saddle can be a mere contact. Energies count from the surface before the step, with any arriving gas far away. An imaginary wavenumber is from DFT's curvature along a direction that the optimiser's model gave, so its size is roughly a lower limit. Stiff vibrations are the harmonic ones above 1300 cm⁻¹, of the atoms around the reacting bonds alone. A slab's gap and edges are those of the whole thin slab at its k-points, surface states and underside included, so they aren't the material's own. Where a molecule has no bound empty level, its LUMO is a state of its box. The dipole is the whole cell's, and is positive where its positive end is on top. Bader's charges are from VASP's smooth valence density, in basins that critic2 found, and in tests lay up to 0.23 e from those of our DFT code (about 6% of Si's, and 10% of H's). ", "in_order": [{"state": "the surface before the step", "is": "a minimum", "lengths_Å": {"Y103–O88": 2.2}, "bonded_neighbours_Å": {"O88": "Y103 2.20, Y68 2.29, Y106 2.31, Y99 2.32", "Y103": "O85 2.18, O88 2.20, O83 2.25, F123 2.30, F115 2.30, F118 2.41"}, "bader_charges_e": {"O88": -1.45, "Y103": 2.29}, "gap_eV": {"r²SCAN+rVV10": 3.57, "HSE06-D3(BJ)": 4.44}, "band_edges_from_the_vacuum_eV": {"r²SCAN+rVV10": {"highest_filled": -5.62, "lowest_empty": -2.05}, "HSE06-D3(BJ)": {"highest_filled": -6.3, "lowest_empty": -1.87}}, "dipole_e_Å": 0.09}, {"state": "the arriving gas", "is": "a molecule of HF", "lengths_Å": {"F130–H131": 0.92}, "stiff_vibrations_per_cm": [4055], "bonded_neighbours_Å": {"F130": "H131 0.92", "H131": "F130 0.92"}, "bader_charges_e": {"F130": -0.77, "H131": 0.77}, "homo_lumo_gap_eV": {"r²SCAN+rVV10": 9.72, "HSE06-D3(BJ)": 10.73}}, {"state": "the adsorbed complex", "is": "a minimum off the path, the lowest that was found with the gas whole, which may lie at another site", "energy_eV": -0.88, "lengths_Å": {"F130–H131": 1.08, "F130–Y103": 2.28, "H131–F123": 1.21}, "stiff_vibrations_per_cm": [1818], "bonded_neighbours_Å": {"Y103": "O83 2.18, O85 2.20, O88 2.22, F130 2.28, F115 2.30, F118 2.39", "F130": "H131 1.08, Y103 2.28", "H131": "F130 1.08, F123 1.21"}, "bader_charges_e": {"Y103": 2.27, "F123": -0.82, "F130": -0.79, "H131": 0.74, "sum over the atoms from the gas": -0.05}, "gap_eV": {"r²SCAN+rVV10": 3.56, "HSE06-D3(BJ)": 4.43}, "dipole_e_Å": -0.08}, {"state": "the path's start", "is": "a minimum", "energy_eV": -0.58, "lengths_Å": {"Y103–F130": 2.49, "F130–H131": 0.98, "O88–H131": 2.97, "Y103–O88": 2.21}, "other_bonds_since_the_reactants": "Y107–F125 parted"}, {"state": "the saddle", "is": "a saddle", "energy_eV": 0.07, "lengths_Å": {"Y103–F130": 2.75, "F130–H131": 0.96, "O88–H131": 1.79, "Y103–O88": 2.27}, "angles_deg": {"H131–F130–Y103": 64, "O88–Y103–F130": 64}, "stiff_vibrations_per_cm": [3276], "bonded_neighbours_Å": {"O88": "Y103 2.27, Y99 2.31, Y106 2.33, Y68 2.51", "Y103": "O85 2.18, O88 2.27, O83 2.27, F123 2.31, F118 2.36, F115 2.36, F130 2.75", "F130": "H131 0.96, Y103 2.75", "H131": "F130 0.96"}, "bader_charges_e": {"O88": -1.45, "Y103": 2.3, "F130": -0.81, "H131": 0.75, "sum over the atoms from the gas": -0.06}, "gap_eV": {"r²SCAN+rVV10": 3.57, "HSE06-D3(BJ)": 4.45}, "dipole_e_Å": -0.08}, {"state": "the path's end", "is": "a minimum", "energy_eV": -0.1, "lengths_Å": {"Y103–F130": 2.5, "F130–H131": 1.37, "O88–H131": 1.01, "Y103–O88": 2.45}, "stiff_vibrations_per_cm": [1516, 2711], "bonded_neighbours_Å": {"Y103": "O85 2.15, O83 2.33, O88 2.45, F123 2.28, F118 2.29, F115 2.37, F130 2.50", "F130": "Y99 2.37, Y103 2.50", "H131": "O88 1.01"}, "bader_charges_e": {"O88": -1.46, "Y103": 2.31, "F130": -0.8, "H131": 0.65, "sum over the atoms from the gas": -0.15}, "gap_eV": {"r²SCAN+rVV10": 3.58, "HSE06-D3(BJ)": 4.45}, "dipole_e_Å": -0.06, "other_bonds_since_the_reactants": "Y99–F130 formed, and Y99–F123 parted"}]}, "structures": {"about": "Positions in Å of the reacting groups and the atoms that hold them, with the vacuum along +z. The minima and saddles are r²SCAN+rVV10's. The slab is periodic in its plane, so two bonded atoms may be printed a cell apart."}, "notes_on_the_results": {"doubts": ["The ending has many forms. This is the lowest that a search found in this cell, and an adsorbate may bring about a lower one. The slab's highest filled level lies in its lower half, about 0.6 eV inside the upper half's gap. The slab's lowest empty level lies in its lower half, about 0.6 eV inside the upper half's gap."]}, "run_times": ["search for the step's paths with the learned potential PET-MAD and D3(BJ) (131 atoms): 10,232 s on 16 vCPUs (AMD EPYC).", "starts for a second search with the learned potential PET-MAD and D3(BJ) (131 atoms): 364 s on 8 vCPUs (Intel Xeon).", "searches for saddles and their ends with a learned potential, and not DFT (131 atoms): 67 s on one shared H100.", "r²SCAN+rVV10 relaxation in VASP, with the learned potential PET-MAD choosing the steps, 6 runs (129 to 131 atoms): 978 to 1,999 s each on 32 vCPUs (AMD EPYC).", "r²SCAN+rVV10 single point in VASP, after a rough start in RPBE, 10 runs (129 to 131 atoms): 442 to 928 s each on 32 vCPUs (AMD EPYC, Intel Xeon).", "r²SCAN+rVV10 relaxation of a molecule in VASP, with the learned potential PET-MAD choosing the steps (2 atoms): 112 s on 8 vCPUs (AMD EPYC).", "r²SCAN+rVV10 single point of a molecule in VASP, after a rough start in RPBE (2 atoms): 94 s on 8 vCPUs (AMD EPYC).", "r²SCAN+rVV10 search for saddles and their ends in VASP, with the learned potential PET-MAD choosing the steps (131 atoms): 7,798 s on 32 vCPUs (AMD EPYC).", "search for the lowest product with the learned potential PET-MAD and D3(BJ) (131 atoms): 505 s on 16 vCPUs (AMD EPYC).", "r²SCAN+rVV10 relaxation in VASP, by BFGS steps (131 atoms): 3,546 s on 32 vCPUs (AMD EPYC).", "rev-vdW-DF2 single point in VASP, after a rough start in RPBE, 5 runs (129 to 131 atoms): 533 to 1,003 s each on 16 vCPUs (AMD EPYC, Intel Xeon).", "RPBE single point in VASP, after a rough start in RPBE, 5 runs (129 to 131 atoms): 453 to 714 s each on 16 vCPUs (AMD EPYC, Intel Xeon).", "HSE06-D3(BJ) single point in VASP, after a rough start in RPBE, 5 runs (129 to 131 atoms): 1,926 to 2,810 s each on 32 vCPUs (AMD EPYC, Intel Xeon).", "rev-vdW-DF2 single point of a molecule in VASP, after a rough start in RPBE (2 atoms): 34 s on 8 vCPUs (AMD EPYC).", "RPBE single point of a molecule in VASP, after a rough start in RPBE (2 atoms): 20 s on 8 vCPUs (AMD EPYC).", "HSE06-D3(BJ) single point of a molecule in VASP, after a rough start in RPBE (2 atoms): 30 s on 8 vCPUs (AMD EPYC).", "r²SCAN+rVV10 force constants by finite differences in VASP, 4 runs (129 to 131 atoms): 11,463 to 13,821 s each on 32 vCPUs (AMD EPYC).", "r²SCAN+rVV10 force constants by finite differences in VASP (2 atoms): 263 s on 8 vCPUs (AMD EPYC)."]}